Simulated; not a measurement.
{"property": "core-level binding energies and their shifts (XPS)", "surface": "hydroxylated α-Al₂O₃(0001), with 15.3 bridging OH per nm²", "species": "What this step leaves on the surface.", "step": "Later ligand exchange, on hydroxylated α-Al₂O₃(0001), with 15.3 bridging OH per nm²: first WCl₅ binds at O–H and loses Cl as HCl; and in this step the grafted group loses Cl as HCl to another O–H", "equation": "O–H* + O–WCl₄* → (O)₂WCl₃* + HCl", "notation": "A star marks what is bound to the surface. The atoms before a grafted atom count the surface's hydrogens that its ligands have taken, and it may be bonded to more.", "molecules": ["WCl₅, tungsten pentachloride", "HCl, hydrogen chloride"], "structure_from": "r²SCAN+rVV10 in our DFT code relaxed it, after a search with a learned potential. In that functional the step's energy is +0.18 eV, where a negative one is downhill. That doesn't show that the step occurs, and the product may have lower forms.", "series": ["Core levels after a step on several surfaces: first WCl₅ binds at X–H and loses Cl as HCl; and in this step the grafted group loses Cl as HCl to another X–H, changing the surface", "Core levels after a step on hydroxylated α-Al₂O₃(0001), with 15.3 bridging OH per nm²: first MCl₅ binds at O–H and loses Cl as HCl; and in this step the grafted group loses Cl as HCl to another O–H, changing the central atom M", "Core levels after a step on hydroxylated α-Al₂O₃(0001), with 15.3 bridging OH per nm²: WCl₅ loses one Cl after another, the first as it arrives from the gas, changing the number of ligands already lost"], "slab": "The slab was cut from the bulk crystal, with 4 Al–O₃–Al layers, of which the lowest is held. Each outer Al was replaced by three H. Its back is bare and relaxed. Here its cell has 49 Al, 84 O, 19 H, W and 3 Cl in all, on 1.37 nm², which makes 0.73 of the added species per nm².", "definition": "A binding energy is the energy that takes one electron out of that atom's core shell, with the other electrons relaxed and the nuclei held, as in the main line of an X-ray photoelectron spectrum (XPS). It counts from the clean face's vacuum level, with the substrate's own lines held where they are on the clean face, as spectra are aligned in practice. A measured spectrum counts from the sample's Fermi level, and so lies several eV lower, so it's the distances between the lines here, the substrate's included, that compare with one. A shift is this line less the other, so that a positive one is a higher binding energy. Its initial-state part is the change in the depth of the shell's Kohn–Sham level without a hole, and its final-state part is the rest, which is negative where the hole is better screened. Satellites, multiplets and vibrations are left out.", "method": "Plane-wave PAW DFT in VASP 6.6.1, in r²SCAN, HSE06 and PBEsol, all on that one structure, with a cutoff of 450 eV, real-space projectors, Gaussian smearing of 0.05 eV, the Γ point, and the Coulomb kernel cut off across the vacuum. The PAW files are Al_GW, O, H, W_sv_GW and Cl_GW. Each energy is the difference of two self-consistent total energies, with and without the hole (ΔSCF). The hole is spherical and has no spin, and the rest of the core is frozen. The runs are spin-polarised, with the total moment held at 1 μB. The electron leaves the slab. Our own classical correction turns the thin slab, with a hole in every cell, into a thick solid with one hole. It treats the hole as a charge in a layered dielectric (after Komsa and Pasquarello, Phys. Rev. Lett. 110, 095505, 2013), whose permittivity is the slab's own answer to a field in r²SCAN. With a hole the bands' fillings are held, with few or no empty bands, so VASP's warnings of too few bands and of their order are expected. The energy is minimised until a step gains under 3 meV, or for at most 21 steps (twice, if those still gain over 30), in PBEsol from the ground state's orbitals, and then in each other functional from the last one's. That aims at the state which grows out of the ground state, though where the hole pulls an empty level down, electrons can drift into it. Charges are Bader's, from critic2, and count the hole's own. They're only a rough guide to a shift, since a hole makes its atom's basin swell, and the border between two atoms of one element moves easily. So a species' gain of Bader electrons overstates what the hole draws from the slab, most of all where its atom is bonded to the surface. A bond here is a distance within about 0.4 Å of the sum of two covalent radii.", "scale": "The calculation gives only differences, so each functional is made to match one measured line of each element, which no shift depends on: W 4f7/2 at 31.4 eV from the Fermi level in tungsten (as given by the X-Ray Data Booklet), with HSE06 made to match r²SCAN on a smaller cell of it; Cl 2p3/2 at 207.39 eV in HCl gas (as given by Beach, 1985); O 1s at 539.9 eV in H2O gas (as given by Ozaki et al., 2016); Al 2p3/2 at 72.7 eV from the Fermi level in aluminium (as given by Preobrajenski et al., 2021), with HSE06 made to match r²SCAN on AlCl3 gas instead. ", "known_errors": "Our lab check was on OH, water and small molecules on oxides, half of them on TiO₂. r²SCAN missed 14 measured shifts between two lines of one element in one sample by 0.30 eV on average, or 11% of their mean size (HSE06 by 0.31 eV and PBEsol by 0.29 eV), and by 1.1 at most, and had the right sign in 14 of the 14 of 0.2 eV or more. It missed 4 distances between lines of unlike elements by 0.34 eV on average, or 0.16% (HSE06 by 0.26 eV and PBEsol by 0.53 eV), and by 0.5 at most. That met our own marks. It had no case like this one, with such a species on this sort of substrate, so these values' errors may be larger. A transition metal's own line in a compound is less sure: r²SCAN missed 6 measured shifts of Ti, Cr, Fe and Co between gases by 0.45 eV on average, or 18% (HSE06 by 0.30 eV). The scale of W and Al is set in a metallic crystal, and carries over to other materials less well. On such scales r²SCAN's binding energies of gases were off from measurements by -0.1 to +0.1 eV for Sn, -1.2 to -0.3 eV for Ti, -1.1 to -0.3 eV for Cr, +0.3 to +0.4 eV for Fe and +0.2 to +0.9 eV for Co (at most 0.3%), and no other element was tested. A distance between such a line and another element's has that error too, and shifts between like compounds should be surer. On the molecules by which we chose the PAW files, r²SCAN's shifts differed on average from those of all-electron PySCF, whose whole core relaxes, by 0.07 eV for W (1%; 4 molecules; 0.03 eV in the final-state part alone), 0.09 eV for Cl (3%; 7 molecules; 0.03 eV in the final-state part alone), 0.03 eV for O (2%; 8 molecules; 0.05 eV in the final-state part alone) and 0.15 eV for Al (6%; 6 molecules; 0.09 eV in the final-state part alone). In tests on a few insulators and semiconductors, a line moved by 0.03 eV on average and 0.16 at most with the holes twice as far apart, at the same coverage (21 holes, in PBEsol); by 0.03 eV on average and 0.10 at most with a thicker slab (9 holes, in PBEsol); by 0.01 eV on average and 0.08 at most with a finer k-mesh (15 holes, in PBEsol); by 0.03 eV on average and 0.13 at most with a cutoff of 600 eV and exact projectors (9 holes, in r²SCAN). Between our thin slabs of one compound, the distance of the substrate's own lines from each other varies by up to about 0.4 eV (0.7 in SrTiO₃). No shift of a surface species from a free molecule was checked against measurements, and such a one also has the error of the face's vacuum level. The lines are for this coverage, and include the field of the species in the other cells. In three PBEsol tests outside metals, a quarter of the coverage moved a line by 0.14 to 0.37 eV, or 14 to 27% of the species' change to the vacuum level. A line also depends on its structure: bonds 0.02 Å shorter moved one molecule's Hf 4f by 0.22 eV.", "substrate": {"about": "Its own lines are of a hole on one atom near the clean slab's middle, which is only 4 Å under its outermost atoms, moved by their initial-state shifts to the mean of that element's atoms there.", "binding_energy_eV": {"Al 2p3/2": {"r²SCAN": 77.52, "HSE06": 77.42, "PBEsol": 77.28}, "O 1s": {"r²SCAN": 534.24, "HSE06": 534.16, "PBEsol": 534.34}}, "standard_deviation_of_those_atoms'_levels_in_r²SCAN_eV": {"Al": 0.13, "O": 0.04}, "electronic_permittivity_in_the_slab's_middle_in_r²SCAN": 3.2, "change_of_the_vacuum_level_from_the_clean_face's_in_r²SCAN_eV": 1.65}, "lines": [{"line": "W 4f7/2", "atom": "W1", "which_is": "W in Cl3W, bonded to 3 Cl, and to 3 O of the surface", "atoms_like_it_with_itself": 1, "bond_lengths_ang": {"Cl": [2.29, 2.42, 2.46], "surface O": [1.82, 1.91, 2.19]}, "height_over_the_clean_face's_outermost_heavy_atom_ang": 1.2, "doubt": "Its energy was slow to settle, probably as electrons drifted into a level that the hole pulls down. So every functional's value may include some or all of that transfer, and a measured line may be split, or lie higher. The atom has a moment, so its measured line is split by the hole's spin, and this is only about the mean of those parts.", "binding_energy_eV": {"r²SCAN": 38.55, "HSE06": 38.88, "PBEsol": 38.08}, "shifts": [{"from": "free WF6's W bonded to 6 F", "eV": {"r²SCAN": -7.32, "HSE06": -7.57, "PBEsol": -7.1}, "initial-state_part_in_r²SCAN_eV": -5.14, "final-state_part_in_r²SCAN_eV": -2.18}], "in_r²SCAN": {"bader_charge_without_and_with_the_hole_e": [2.54, 2.34], "species'_gain_of_bader_electrons_with_the_hole": 0.64, "moment_without_and_with_the_hole_muB": [0.82, 0.76], "correction_for_the_hole's_images_already_included_eV": 2.33}}, {"line": "Cl 2p3/2", "atom": "Cl2", "which_is": "Cl in Cl3W, bonded to W", "atoms_like_it_with_itself": 3, "bond_lengths_ang": {"W": [2.42]}, "hydrogen_bonds": ["accepted from O, 2.12 Å from the H"], "height_over_the_clean_face's_outermost_heavy_atom_ang": 2.6, "doubt": "Its energy was slow to settle, probably as electrons drifted into a level that the hole pulls down. So every functional's value may include some or all of that transfer, and a measured line may be split, or lie higher. ", "binding_energy_eV": {"r²SCAN": 202.33, "HSE06": 202.36, "PBEsol": 202.38}, "shifts": [{"from": "free HCl's Cl bonded to H", "eV": {"r²SCAN": -5.06, "HSE06": -5.03, "PBEsol": -5.01}, "initial-state_part_in_r²SCAN_eV": -2.45, "final-state_part_in_r²SCAN_eV": -2.61}], "in_r²SCAN": {"bader_charge_without_and_with_the_hole_e": [-0.62, 0.05], "species'_gain_of_bader_electrons_with_the_hole": 0.28, "range_of_the_like_atoms'_initial-state_shifts_from_this_one_eV": [-0.33, 0.3], "correction_for_the_hole's_images_already_included_eV": 2.45}}, {"line": "O 1s", "atom": "O3", "which_is": "surface O bonded to H and 2 Al, and to W of the species", "atoms_like_it_with_itself": 1, "bond_lengths_ang": {"H": [0.97], "Al": [1.9, 2.11], "species W": [2.19]}, "height_over_the_clean_face's_outermost_heavy_atom_ang": 0.1, "binding_energy_eV": {"r²SCAN": 536.56, "HSE06": 536.53, "PBEsol": 536.51}, "shifts": [{"from": "the substrate's own line", "eV": {"r²SCAN": 2.32, "HSE06": 2.38, "PBEsol": 2.17}, "initial-state_part_in_r²SCAN_eV": 2.04, "final-state_part_in_r²SCAN_eV": 0.28}], "in_r²SCAN": {"bader_charge_without_and_with_the_hole_e": [-1.4, -0.92], "correction_for_the_hole's_images_already_included_eV": 2.26}}, {"line": "O 1s", "atom": "O4", "which_is": "surface O bonded to 2 Al, and to W of the species", "atoms_like_it_with_itself": 1, "bond_lengths_ang": {"Al": [1.84, 1.99], "species W": [1.91]}, "height_over_the_clean_face's_outermost_heavy_atom_ang": 0.0, "binding_energy_eV": {"r²SCAN": 534.29, "HSE06": 534.24, "PBEsol": 534.4}, "shifts": [{"from": "the substrate's own line", "eV": {"r²SCAN": 0.05, "HSE06": 0.09, "PBEsol": 0.06}, "initial-state_part_in_r²SCAN_eV": 0.63, "final-state_part_in_r²SCAN_eV": -0.58}], "in_r²SCAN": {"bader_charge_without_and_with_the_hole_e": [-1.34, -0.84], "correction_for_the_hole's_images_already_included_eV": 2.27}}, {"line": "O 1s", "atom": "O5", "which_is": "surface O bonded to 2 Al, and to W of the species", "atoms_like_it_with_itself": 1, "bond_lengths_ang": {"Al": [1.89, 2.16], "species W": [1.82]}, "height_over_the_clean_face's_outermost_heavy_atom_ang": 0.1, "doubt": "Its energy was slow to settle, probably as electrons drifted into a level that the hole pulls down. So every functional's value may include some or all of that transfer, and a measured line may be split, or lie higher. ", "binding_energy_eV": {"r²SCAN": 534.99, "HSE06": 534.95, "PBEsol": 535.07}, "shifts": [{"from": "the substrate's own line", "eV": {"r²SCAN": 0.75, "HSE06": 0.79, "PBEsol": 0.73}, "initial-state_part_in_r²SCAN_eV": 1.53, "final-state_part_in_r²SCAN_eV": -0.78}], "in_r²SCAN": {"bader_charge_without_and_with_the_hole_e": [-1.23, -0.79], "correction_for_the_hole's_images_already_included_eV": 2.3}}], "agreement_of_the_functionals": {"shifts_whose_sign_they_agree_on": 4, "shifts_whose_sign_they_disagree_on": 0, "other_shifts_within_0.1_eV_of_zero_in_one_or_more": 1, "their_mean_span": "0.16 eV, or 5% of the shifts' mean size"}, "clean_face's_top_atoms'_binding_energies_in_r²SCAN_eV": ["O bonded to H and 2 Al, 0.0 Å deep: 535.89", "O bonded to 4 Al, 2.2 Å deep: 534.48"], "structure": {"about": "In Å, with z along the outward normal. The atoms with lines are numbered, and the rest of the species and the slab's nearest atoms follow.", "cell_ang": [[12.576, 0.0, 0.0], [-6.288, 10.891, 0.0], [0.0, 0.0, 20.0]], "atoms": ["W1 0.00 0.00 0.00", "Cl2 -0.01 -1.99 1.38", "O3 -1.44 -1.24 -1.09", "O4 1.31 -0.71 -1.18", "O5 -0.48 1.33 -1.13", "Cl 1.47 0.96 1.47", "Cl -1.89 0.64 1.44", "H -1.99 -1.58 -0.37", "Al 2.51 0.35 -2.11", "Al -2.00 1.91 -2.11", "Al -1.07 -2.79 -2.14", "Al 1.61 -2.25 -2.40", "H -2.93 0.71 -0.34", "Al -2.93 -0.66 -2.47", "H 0.60 -3.02 -0.37", "Al 0.76 2.44 -2.51", "H 0.70 3.52 -0.39", "O 2.77 -1.09 -3.35", "O -4.05 -1.61 -1.20", "O 2.97 -2.77 -1.22", "O 2.09 1.90 -1.30", "O -2.48 -2.27 -3.31", "O -3.14 0.79 -1.29", "O 0.46 -3.24 -1.30", "O -1.70 0.45 -3.35", "O 1.11 0.83 -3.37", "O 0.44 3.84 -1.26", "O -0.86 2.83 -3.35", "O -2.21 -3.86 -1.20", "O 0.01 -1.80 -3.35", "H -4.08 -1.15 -0.35"]}, "run_times": ["the ground state of a slab in VASP, in PBEsol and then r²SCAN and then HSE06, with its answer to a field (156 atoms): 3,582 s on 16 vCPUs (AMD EPYC).", "a core hole of a slab in VASP, in PBEsol and then r²SCAN and then HSE06, 5 runs (156 atoms): 3,024 to 4,000 s each on 16 vCPUs (AMD EPYC, Intel Xeon)."]}